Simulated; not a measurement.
{"formula": "Y6SiP2S3", "space_group": "C2/m", "property": "electric field gradients and quadrupole couplings", "method": {"name": "r²SCAN", "program": "dft", "known_error": "In our tests on 74 crystals, 83 quadrupole couplings of various elements lay typically 10% from the measured ones, and within 25% four times in five, though small ones can be far off."}, "notes": ["The gradients are for atoms at rest. Vzz is the tensor's principal value of largest size. A coupling is the size of eQVzz/h, for the isotope's tabulated quadrupole moment Q (Stone, IAEA, INDC(NDS)-0833, 2021). A site's number counts its element's sites in the structure's order."], "caution": "Some of these results are doubtful; see the notes after them.", "values": {"sites": {"Y1": {"Vzz_1e21_V_per_m2": -2.59, "asymmetry": 0.17}, "Y2": {"Vzz_1e21_V_per_m2": 0.52, "asymmetry": 0.42}, "Y3": {"Vzz_1e21_V_per_m2": 2.65, "asymmetry": 0.41}, "Si": {"Vzz_1e21_V_per_m2": null}, "P": {"Vzz_1e21_V_per_m2": 0.66, "asymmetry": 0.28}, "S1": {"Vzz_1e21_V_per_m2": -1.29, "asymmetry": 0.04, "Vzz_axis": "at 47° to its shortest bond (to Y)", "isotope": "33S", "quadrupole_coupling_size_MHz": 2.17, "highest_NQR_line_MHz": 1.08}, "S2": {"Vzz_1e21_V_per_m2": -1.09, "asymmetry": 0.13, "Vzz_axis": "at 47° to its shortest bond (to Y)", "isotope": "33S", "quadrupole_coupling_size_MHz": 1.83, "highest_NQR_line_MHz": 0.919}}}, "structure": {"cell": {"a": 17.414, "b": 3.991, "c": 7.991, "beta": 103.23}, "sites": [["Y", "4i", 0.165, 0, 0.0877], ["Y", "4i", 0.1689, 0, 0.5785], ["Y", "4i", 0.4986, 0, 0.7527], ["Si", "2a", 0, 0, 0], ["P", "4i", 0.3326, 0, 0.6651], ["S", "2c", 0, 0, 0.5], ["S", "4i", 0.3323, 0, 0.1679]], "relaxed_in": "r²SCAN", "starting_structure": "a calculated one from the Alexandria database"}, "ground_state": {"method": "r²SCAN", "program": "dft", "energy_above_hull_meV_per_atom": 12, "magnetic_order": "none"}, "notes_on_the_results": {"notes": ["In 10²¹ V/m², Vzz comes out as +0.09 (asymmetry 0.70) at Si. That isn't given as a value, since it changes much with the k-points.", "By Löwdin's projections, S1's p orbital along the axis of Vzz holds 1.60 electrons, and the two across it 1.60 each on average; S2's p orbital along the axis of Vzz holds 1.60 electrons, and the two across it 1.60 each on average. These counts move charge from anions to cations, so they compare only between sites with like neighbours, and to about 0.03 electron. In our tests an imbalance of under 0.2 electron followed the gradient poorly.", "At Y1, Y2, Y3 and P, a coarser mesh of k-points may change the gradient by up to a quarter, or by 0.04 × 10²¹ V/m² where it is small."]}, "run_times": {"this_property": ["r²SCAN single point with electric field gradients, 2 runs (12 atoms): 12 s (405 k-points) and 17 s (756 k-points) on 16 vCPUs (AMD EPYC).", "r²SCAN single point (12 atoms, 405 k-points): 19 s on 16 vCPUs (Intel Xeon).", "Together these used 13 vCPU-minutes."]}}